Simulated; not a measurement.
{"formula": "IrO2", "space_group": "P4_2/mnm", "property": "relaxed structure and ground state", "method": {"name": "r²SCAN+rVV10", "program": "dft", "spin_orbit_shift_from": {"band gap": "r²SCAN+rVV10+SOC", "formation energy": "r²SCAN+rVV10+SOC"}, "in_general": "The crystal is relaxed with density functional theory in a plane-wave PAW code, using r²SCAN+rVV10, with spin. That is r²SCAN, a meta-GGA functional, with the nonlocal rVV10 term for dispersion forces. DFT starts from a learned potential's guess (PET-MAD or PET-OMat) where that lies near the starting structure, and from the starting structure too where the guess goes far. A few collinear magnetic orders are tried wherever a moment survives, and the relaxation keeps the starting symmetry unless such an order lowers it. All this is at 0 K, for perfectly ordered crystals, without zero-point energy, spin–orbit coupling or a Hubbard U."}, "structure": {"cell": {"a": 4.472, "c": 3.16}, "sites": [["Ir", "2a", 0, 0, 0], ["O", "4f", 0.3088, 0.3088, 0]], "relaxed_in": "r²SCAN+rVV10", "starting_structure": "a measured one from the Crystallography Open Database", "before_relaxation": {"space_group": "P4_2/mnm", "cell": {"a": 4.505, "c": 3.159}, "sites": [["Ir", "2a", 0, 0, 0], ["O", "4f", 0.3077, 0.3077, 0]]}}, "values": {"volume_Å3_per_atom": 10.53, "density_g_per_cm3": 11.78, "formation_energy_eV_per_atom": -0.987, "cohesive_energy_eV_per_atom": 5.42, "band_gap_eV": 0.0, "formation_energy_with_spin_orbit_eV_per_atom": -1.02, "band_gap_with_spin_orbit_eV": 0.0, "magnetic_order": "none"}, "measured": ["Measured at an unlisted temperature: a = 4.505 Å and c = 3.159 Å (Bolzan et al., Acta Crystallographica B, 1997; COD 2101854). The relaxed volume is 1.4% smaller. In the measured cell, the relaxed fractional coordinates put every atom within 0.01 Å of its measured place."], "notes_on_the_results": {"notes": ["Relaxed IrO₂: space group P4_2/mnm, 6 atoms in the primitive cell, 10.53 Å³ per atom, 11.78 g/cm³", "Neighbours: Ir has 6 O (2 at 1.95 and 4 at 1.99 Å) [IrO₆ octahedron, angles 75 to 105°]. O has 3 Ir (1 at 1.95 and 2 at 1.99 Å). The shortest Ir–Ir distance is 3.16 Å.", "Formation energy: −0.987 eV per atom, from fcc Ir (space group Fm-3m) and O₂ molecules.", "Cohesive energy: 5.42 eV per atom, from free atoms. The elements' own are Ir 7.60, O 2.85. The calculated values leave out spin–orbit coupling, which lowers the cohesive energy of this crystal by 0.21 eV per atom, to 5.21. That estimate combines the change in its formation energy with those in the elements' own cohesive energies.", "Magnetism: no moments.", "This is the lowest state found from seven collinear starts. On the structure relaxed from parallel spins, rougher runs with fewer k-points give the states these energies in meV per Ir: parallel, −1.6; no moments, 0. With each relaxed and with the full k-points, none of them keeps its moments.", "Band gap (r²SCAN+rVV10): none, so it is a metal. The density of states at the Fermi level, averaged over about 0.1 eV, is 0.46 per eV per atom.", "In r²SCAN+rVV10 it is a metal with spin–orbit coupling and without it. The coupling hardly changes the density of states at the Fermi level.", "In r²SCAN+rVV10 the coupling lowers the formation energy by 0.033 eV per atom, to −1.020."]}, "run_times": {"this_calculation": ["r²SCAN+rVV10 single point, 14 runs: from 3 s (6 atoms, 300 k-points, light settings) to 15 s (6 atoms, 1,408 k-points, spin-polarised) on 4 vCPUs (AMD EPYC), summing to 89 s.", "r²SCAN+rVV10 single point (12 atoms, 192 k-points, spin-polarised, light settings): 6 s on 16 vCPUs (AMD EPYC).", "r²SCAN+rVV10 relaxation, 2 runs (6 atoms, 588 k-points, spin-polarised, 6 steps): 7 to 8 s each on 16 vCPUs (AMD EPYC).", "r²SCAN+rVV10 single point (6 atoms, 300 k-points, spin-polarised, light settings): 15 s on 4 vCPUs (AMD EPYC).", "r²SCAN+rVV10 single point with band energies (6 atoms, 686 k-points, bands at 312 k-points): 6 s on 4 vCPUs (AMD EPYC).", "r²SCAN+rVV10 single point with density of states (6 atoms, 441 k-points, 3,528-point k-mesh for the density of states): 4 s on 4 vCPUs (AMD EPYC).", "r²SCAN+rVV10+SOC single point with density of states (6 atoms, 441 k-points, 3,528-point k-mesh for the density of states): 22 s on 16 vCPUs (AMD EPYC).", "Together these used 19 vCPU-minutes."]}}